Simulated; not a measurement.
{"formula": "RbKAgH3", "space_group": "P2_1/m", "property": "relaxed structure and formation energy", "method": {"name": "r²SCAN", "program": "dft", "known_error": "On compounds other than oxides and halides in our tests, it missed measured formation enthalpies by 0.06 eV per atom and volumes by 1.6% on average. Its competing phases and elements may have used any of our builds. Put on one zero, their energies agreed within 0.13 meV per atom in nine of ten, but about one magnetic run in fifty ended in another state."}, "notes": ["The hull is built from a list of measured and predicted phases of these elements, in the same method. Most of those were relaxed by a learned potential and then loosely by DFT, which in a few left the potential's cell as it was.", "In our tests the cohesive energies of 22 transition metals missed by 0.4 eV per atom on average, and a compound carries its elements' errors in proportion.", "The formation energy leaves out zero-point energy, which matters with so much hydrogen.", "A label such as H1 counts that element's sites, in the structure's order.", "The formation energy is relative to bcc Rb, bcc K, fcc Ag and H₂ molecules.", "Our list of phases has no other structure of this formula, so none was compared.", "The gap in r²SCAN is typically 20 to 30% too narrow, by our tests."], "values": {"formation_energy_eV_per_atom": -0.142, "energy_above_hull_meV_per_atom": 48, "cohesive_energy_eV_per_atom": 2.05, "band_gap_eV": 2.61, "gap_is_direct": false, "least_direct_gap_eV": 2.71, "density_g_per_cm3": 2.8, "volume_Å3_per_atom": 23.26, "magnetic_order": "none", "dimensions_of_bonding": 3, "is_polar": false, "nearest_neighbours_Å": {"Ag–H": 1.68, "K–H": 2.57, "Rb–H": 2.85}, "neighbours": {"Rb": "6 H at 2.85 to 3.10 Å [RbH₆ octahedron, angles 78 to 113°]", "K": "6 H at 2.57 to 2.86 Å [KH₆ octahedron, uneven bonds, angles 78 to 107°]", "Ag": "2 H at 1.68 Å (170° apart)", "H1": "1 Ag at 1.68 Å, 1 K at 2.57 Å and 2 Rb at 2.85 Å", "H2": "1 Ag at 1.68 Å, 2 K at 2.65 Å and 1 Rb at 2.95 Å", "H3": "3 K (1 at 2.79 and 2 at 2.86 Å) and 3 Rb (2 at 3.04 and 1 at 3.10 Å)"}, "shortest_distances_of_other_pairs_Å": {"Ag–Ag": 3.31, "K–Ag": 3.74, "K–K": 3.8, "Rb–Ag": 3.88}, "lowest_mixture_of_other_formulas": [{"formula": "K2AgH3", "space_group": "Cmce", "share_of_atoms": 0.5, "formation_energy_eV_per_atom": -0.209, "structure_is_by_analogy": true}, {"formula": "RbH", "space_group": "Fm-3m", "share_of_atoms": 0.333, "formation_energy_eV_per_atom": -0.257, "structure_is_from": "the Materials Project"}, {"formula": "Ag", "share_of_atoms": 0.083}, {"formula": "H2", "share_of_atoms": 0.083}], "energy_above_that_mixture_meV_per_atom": 48}, "structure": {"cell": {"a": 7.149, "b": 4.255, "c": 9.53, "beta": 105.66}, "sites": [["Rb", "2e", 0.0058, 0.25, 0.2915], ["K", "2e", 0.4645, 0.25, 0.6558], ["Ag", "2e", 0.3295, 0.25, 0.0162], ["H", "2e", 0.2512, 0.25, 0.8339], ["H", "2e", 0.3678, 0.25, 0.1983], ["H", "2e", 0.7557, 0.25, 0.5114]], "relaxed_in": "r²SCAN", "before_relaxation": {"source": "a calculated one from the Alexandria database", "space_group": "P2_1/m", "cell": {"a": 7.19, "b": 4.255, "c": 9.525, "beta": 105.6}, "sites": [["Rb", "2e", 0.0103, 0.25, 0.2998], ["K", "2e", 0.4697, 0.25, 0.6615], ["Ag", "2e", 0.3113, 0.25, 0.0121], ["H", "2e", 0.2368, 0.25, 0.8274], ["H", "2e", 0.3548, 0.25, 0.1963], ["H", "2e", 0.7505, 0.25, 0.5072]]}}, "notes_on_the_results": {"notes": ["DFT reaches this structure both by itself and after a learned potential has taken the relaxation's first steps. No distortion of lower symmetry was looked for, except any that an order of spins or orbitals brings, so the crystal may be unstable against one.", "No moments survive from a start with parallel spins.", "The band gap is indirect, from Γ to a point near k = (0.5, 0.45, −0.5). The least direct gap lies at a point near k = (0.5, 0.45, −0.5). Here k is in the reciprocal axes of the conventional cell."]}, "run_times": {"relaxation_and_ground_state": ["The learned potential PET-MAD, first guess at the structure, which DFT may not use (12 atoms): 13 s on 4 vCPUs (AMD EPYC).", "r²SCAN single point, 3 runs (12 atoms): from 11 s (36 k-points, spin-polarised) to 14 s (144 k-points) on 4 vCPUs (Intel Xeon), summing to 37 s.", "r²SCAN relaxation, 4 runs (12 atoms): from 8 s (36 k-points, 2 steps) to 20 s (36 k-points, 10 steps) on 4 vCPUs (Intel Xeon), summing to 47 s.", "r²SCAN single point with band energies (12 atoms, 36 k-points, bands at 96 k-points): 7 s on 16 vCPUs (Intel Xeon).", "r²SCAN single point with band energies, 2 runs (12 atoms, 36 k-points): 9 s (bands at 23 k-points) and 13 s (bands at 38 k-points) on 4 vCPUs (Intel Xeon).", "Together these used 9.8 vCPU-minutes."]}}